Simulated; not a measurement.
{"formula": "C10H17Cl4N3V", "space_group": "P-1", "property": "relaxed structure and formation energy", "method": {"name": "r²SCAN+rVV10", "program": "dft", "known_error": "On molecular and organic crystals with hydrogen in our tests, none with a Hubbard U, it put 14 formation energies 0.1 eV per atom below their measured enthalpies, and made volumes 5% too small, on average. Its competing phases and elements may have used any of our builds. Put on one zero, their energies agreed within 0.13 meV per atom in nine of ten, but about one magnetic run in fifty ended in another state."}, "notes": ["The hull is built from a list of measured and predicted phases of these elements, in the same method. Most of those were relaxed by a learned potential and then loosely by DFT, which in a few left the potential's cell as it was.", "In our tests the cohesive energies of 22 transition metals missed by 0.4 eV per atom on average, and a compound carries its elements' errors in proportion.", "The formation energy leaves out zero-point energy, which matters with so much hydrogen, and in our tests those of compounds rich in N–H bonds lay 0.06 to 0.19 eV per atom below their measured enthalpies.", "The cohesive energy is relative to free atoms, and not to free molecules.", "An organic compound can lie far above the hull and still keep, since its bonds change only over high barriers.", "The groups are judged by their atoms' distances, and leave out bonds to metals.", "A label such as N1 counts that element's sites, in the structure's order.", "The formation energy is relative to N₂ molecules, H₂ molecules, bcc V, graphite and Cl₂ molecules.", "Our list of phases has no other structure of this formula, so none was compared.", "Without a U, the gap in r²SCAN+rVV10 of a compound with moments on an open d shell can be several times too narrow.", "r²SCAN+rVV10 can choose the wrong magnetic order, or give one to a crystal that really has none."], "values": {"formation_energy_eV_per_atom": -0.292, "energy_above_hull_meV_per_atom": 219, "cohesive_energy_eV_per_atom": 4.33, "band_gap_eV": 1.86, "gap_is_direct": true, "least_direct_gap_eV": 1.86, "density_g_per_cm3": 1.6, "volume_Å3_per_atom": 11.0, "magnetic_order": "antiferromagnetic", "kind_of_order_is_decided_in_this_method": true, "net_moment_μB_per_formula_unit": 0.0, "covalent_groups_of_non_metals_per_formula_unit": {"C6H3Cl2N": 1, "C2H7N": 2}, "dimensions_of_bonding": 0, "is_polar": false, "nearest_neighbours_Å": {"N–H": 1.02, "H–C": 1.08, "N–C": 1.35, "C–C": 1.38, "N–V": 1.66, "C–Cl": 1.73, "V–Cl": 2.32}, "neighbours": {"N1": "1 C at 1.35 Å and 1 V at 1.66 Å (C–N–V 172°)", "N2 and N3": "1 H at 1.02 Å, 2 C at 1.48 Å (C–N–C 110°) and 1 V at 2.15 Å", "H1, H2, H4, H5, H6, H7, H8, H9, H10, H11, H12, H14, H15, H16 and H17": "1 C at 1.08 to 1.10 Å", "H3 and H13": "1 N at 1.02 Å, facing 1 Cl at 2.53 to 2.64 Å (N–H···Cl 141 to 144°)", "V": "3 N (1 at 1.66 and 2 at 2.15 Å) and 2 Cl at 2.32 Å", "C1 and C5": "2 C at 1.38 to 1.41 Å (122° apart) and 1 Cl at 1.73 Å", "C2, C6, C7 and C10": "3 H at 1.09 to 1.10 Å and 1 N at 1.48 Å", "C3": "1 N at 1.35 Å and 2 C at 1.41 Å", "C4, C8 and C9": "1 H at 1.08 Å and 2 C at 1.38 to 1.39 Å (C–C–C 120°)", "Cl1 and Cl3": "1 C at 1.73 Å", "Cl2 and Cl4": "1 V at 2.32 Å"}, "lowest_mixture_of_other_formulas": [{"formula": "NH4Cl", "space_group": "P-43m", "share_of_atoms": 0.343, "formation_energy_eV_per_atom": -0.706, "structure_is_from": "the Materials Project"}, {"formula": "C", "share_of_atoms": 0.24}, {"formula": "CH4", "space_group": "I-43m", "share_of_atoms": 0.226, "formation_energy_eV_per_atom": -0.258, "structure_is_from": "the Materials Project"}, {"formula": "NH4VCl3", "space_group": "P6_3", "share_of_atoms": 0.171, "formation_energy_eV_per_atom": -1.066, "structure_is_from": "our own calculations"}, {"formula": "VN", "space_group": "P-6m2", "share_of_atoms": 0.019, "formation_energy_eV_per_atom": -1.436, "structure_is_from": "the Materials Project"}], "energy_above_that_mixture_meV_per_atom": 219}, "structure": {"cell": {"a": 9.721, "b": 10.249, "c": 10.122, "alpha": 110.19, "beta": 98.95, "gamma": 118.17}, "sites": [["N", "2i", 0.052, 0.294, 0.2308], ["N", "2i", 0.1131, 0.6113, 0.2598], ["N", "2i", 0.3819, 0.3806, 0.2273], ["H", "2i", 0.0231, 0.3086, 0.6319], ["H", "2i", 0.0374, 0.4854, 0.6243], ["H", "2i", 0.0128, 0.5398, 0.1578], ["H", "2i", 0.1372, 0.1131, 0.6257], ["H", "2i", 0.1522, 0.7193, 0.491], ["H", "2i", 0.1589, 0.8348, 0.2591], ["H", "2i", 0.181, 0.1242, 0.0853], ["H", "2i", 0.2982, 0.2257, -0.0072], ["H", "2i", 0.2694, 0.7567, 0.1748], ["H", "2i", 0.3337, 0.858, 0.3773], ["H", "2i", 0.3866, 0.1677, 0.1105], ["H", "2i", 0.3704, 0.5439, 0.761], ["H", "2i", 0.4014, 0.3696, 0.3238], ["H", "2i", 0.39, 0.3781, 0.6586], ["H", "2i", 0.4231, 0.1677, 0.688], ["H", "2i", 0.4873, 0.0133, 0.8027], ["H", "2i", 0.4653, 0.4767, 0.8617], ["V", "2i", 0.2159, 0.4631, 0.2412], ["C", "2i", 0.0419, 0.9226, 0.6933], ["C", "2i", 0.0465, 0.6352, 0.3811], ["C", "2i", 0.0719, 0.8299, 0.7554], ["C", "2i", 0.1666, 0.0449, 0.6724], ["C", "2i", 0.2393, 0.8735, 0.7991], ["C", "2i", 0.2261, 0.7759, 0.2682], ["C", "2i", 0.307, 0.2135, 0.0958], ["C", "2i", 0.3268, 0.0761, 0.7091], ["C", "2i", 0.3634, 0.9903, 0.7727], ["C", "2i", 0.4501, 0.4966, 0.7628], ["Cl", "2i", 0.1602, 0.1238, 0.3616], ["Cl", "2i", 0.2003, 0.446, 0.0045], ["Cl", "2i", 0.2881, 0.7753, 0.888], ["Cl", "2i", 0.4041, 0.6591, 0.491]], "relaxed_in": "r²SCAN+rVV10", "before_relaxation": {"source": "a measured one from the Crystallography Open Database", "space_group": "P-1", "cell": {"a": 9.879, "b": 10.247, "c": 10.334, "alpha": 109.26, "beta": 100, "gamma": 117.27}, "sites": [["N", "2i", 0.0639, 0.3102, 0.2405], ["N", "2i", 0.1244, 0.6226, 0.2654], ["N", "2i", 0.3794, 0.3802, 0.2286], ["H", "2i", 0.0002, 0.301, 0.6289], ["H", "2i", 0.0179, 0.4628, 0.625], ["H", "2i", 0.052, 0.579, 0.204], ["H", "2i", 0.1459, 0.1036, 0.6434], ["H", "2i", 0.1498, 0.7158, 0.4806], ["H", "2i", 0.1716, 0.8354, 0.2608], ["H", "2i", 0.1975, 0.1344, 0.1081], ["H", "2i", 0.2774, 0.2139, 0.0096], ["H", "2i", 0.2767, 0.7706, 0.1948], ["H", "2i", 0.3266, 0.8593, 0.3707], ["H", "2i", 0.3757, 0.1741, 0.1139], ["H", "2i", 0.3903, 0.5506, 0.7639], ["H", "2i", 0.397, 0.369, 0.291], ["H", "2i", 0.4033, 0.3966, 0.6825], ["H", "2i", 0.4104, 0.155, 0.7199], ["H", "2i", 0.4608, 0.0028, 0.8212], ["H", "2i", 0.4751, 0.4941, 0.8602], ["V", "2i", 0.223, 0.4722, 0.246], ["C", "2i", 0.0387, 0.9129, 0.6911], ["C", "2i", 0.0585, 0.6456, 0.3829], ["C", "2i", 0.0656, 0.8193, 0.7536], ["C", "2i", 0.1656, 0.0388, 0.6819], ["C", "2i", 0.2256, 0.8592, 0.8039], ["C", "2i", 0.2341, 0.7858, 0.2736], ["C", "2i", 0.3008, 0.2113, 0.1045], ["C", "2i", 0.3231, 0.0706, 0.7293], ["C", "2i", 0.3532, 0.9812, 0.7895], ["C", "2i", 0.4587, 0.5056, 0.7693], ["Cl", "2i", 0.1606, 0.1362, 0.3778], ["Cl", "2i", 0.1989, 0.451, 0.0114], ["Cl", "2i", 0.2668, 0.7545, 0.8897], ["Cl", "2i", 0.4147, 0.6652, 0.4869]]}}, "measured": ["The calculation began from the structure of COD 4318328 (Inorganic Chemistry, 2002, doi:10.1021/ic020312y)."], "notes_on_the_results": {"notes": ["DFT reaches this structure both by itself and after a learned potential has taken the relaxation's first steps. No distortion of lower symmetry was looked for, except any that an order of spins or orbitals brings, so the crystal may be unstable against one.", "The lowest orders that were compared lie within 1 meV per magnetic atom of each other, so in this method the crystal would order only below about 10 K, if at all, unless other pairs of spins couple more strongly.", "The strongest bonds, judged by their lengths, form separate VC₁₀N₃H₁₇Cl₄ groups, and the shortest contact between those is H–H at 2.32 Å. Between atoms other than H it is N–Cl at 3.39 Å.", "The band gap is direct, at the zone-boundary point k = (0, 0.5, −0.5). The valence bands are as high at the zone-boundary point k = (0.5, 0, 0), to within 0.01 eV. The conduction bands are as low at the zone-boundary point k = (0, 0.5, 0), to within 0.01 eV. Here k is in the reciprocal axes of the conventional cell."]}, "run_times": {"relaxation_and_ground_state": ["The learned potential PET-OMat, first guess at the structure, which DFT may not use (70 atoms): 20 s on 4 vCPUs (Intel Xeon).", "r²SCAN+rVV10 single point, 22 runs: from 5 s (70 atoms, 8 k-points, light settings) to 24 s (140 atoms, 4 k-points, spin-polarised, light settings) on 16 vCPUs, summing to 5.0 min.", "r²SCAN+rVV10 relaxation, 5 runs (70 atoms, spin-polarised): from 42 s (3×3×3 k-mesh, 2 steps) to 84 s (4×4×4 k-mesh, 2 steps) on 16 vCPUs, summing to 5.2 min.", "r²SCAN+rVV10 single point with band energies, 2 runs (70 atoms, 4×4×4 k-mesh, spin-polarised): 2.7 min (bands at 68 k-points) and 3.3 min (bands at 52 k-points) on 16 vCPUs.", "Together these used 4.4 vCPU-hours."]}}